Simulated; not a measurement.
{"formula": "Mg2ZrCu9", "space_group": "R-3m", "property": "plasma frequency and Fermi velocity", "method": {"name": "r²SCAN", "program": "The DFT code and BoltzTraP2 26.3.1", "known_error": "In our tests on 28 metals, its plasma frequencies missed the measured ones by 13% in the median and were mostly too high, most of all in the magnets Fe and FeSn, at 1.7 and 2.6 times the measured."}, "notes": ["BoltzTraP2 interpolated the bands from 1030 irreducible k-points. The sums over the Fermi surface are at 300 K, without spin–orbit coupling. The plasma frequency is Drude's, unscreened. All electrons are taken to have one mean free path λ, which isn't calculated. Correlations that make electrons heavier are left out."], "values": {"plasma_frequency_eV": 4.22, "rms_fermi_velocity_1e5_m_per_s": 4.14, "resistivity_times_mean_free_path_1e-16_ohm_m2": 12.7, "lowest_plasma_frequency_eV": 4.07, "highest_plasma_frequency_eV": 4.49, "resistivity_times_mean_free_path_along_best_axis_1e-16_ohm_m2": 10.8, "resistivity_times_mean_free_path_along_worst_axis_1e-16_ohm_m2": 13.9}, "structure": {"cell": {"a": 4.882, "c": 23.973}, "sites": [["Mg", "6c", 0, 0, 0.1431], ["Zr", "3a", 0, 0, 0], ["Cu", "3b", 0, 0, 0.5], ["Cu", "6c", 0, 0, 0.3332], ["Cu", "18h", 0.1656, 0.8344, 0.2496]], "relaxed_in": "r²SCAN", "starting_structure": "a calculated one from the Alexandria database"}, "ground_state": {"method": "r²SCAN", "program": "dft", "energy_above_hull_meV_per_atom": 27, "magnetic_order": "none"}, "notes_on_the_results": {"notes": ["The plasma frequency is 4.07 eV in the ab plane and 4.49 along c, with a root mean square of 4.22. On their own k-mesh, these sums have 0.55 states per eV and atom at the Fermi level.", "The resistivity times λ is 13.9 × 10⁻¹⁶ Ω m² in the ab plane and 10.8 along c, with a harmonic mean of 12.7."]}, "run_times": {"this_property": ["r²SCAN single point with band energies (12 atoms, 256 k-points, bands at 58 k-points): 18 s on 4 vCPUs (AMD EPYC).", "r²SCAN single point with band energies, 7 runs (12 atoms, 256 k-points): from 11 s (bands at 144 k-points) to 25 s (bands at 396 k-points) on 16 vCPUs (AMD EPYC), summing to 2.1 min.", "BoltzTraP2, band interpolation and Boltzmann transport, 4 runs (12 atoms): from 8 s (6 bands, 58 irreducible k-points) to 18 s (7 bands, 1,030 irreducible k-points) on 4 vCPUs (AMD EPYC), summing to 44 s.", "Together these used 37 vCPU-minutes."]}}